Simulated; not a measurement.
{"formula": "Rb3NaCr2Br9", "space_group": "P-3m1", "property": "refractive index and optical absorption", "method": {"name": "r²SCAN+U+rVV10 by independent particles, moved to HSE06's gap, without excitons, local fields, phonons or spin–orbit coupling", "program": "dft", "known_error": "We have no test on magnets, and in our tests on 54 other crystals with direct gaps over 1.2 eV, it missed the refractive index measured below the gap by 3% on average."}, "notes": ["HSE06 can hold up moments and open a false gap in a compound that is really a metal, as many with one d electron or a mixed valence are.", "The onsets share the error of HSE06's gap. In our tests on 44 magnetic insulators of 3d metals, HSE06 missed the measured gap, mostly an edge of absorption, by 0.7 eV on average, and was usually too wide.", "The remaining notes are on the crystal's structure and ground state.", "In our tests on five chlorides and bromides, the gap in r²SCAN with a U was up to 1.5 eV too narrow.", "r²SCAN+U+rVV10 can choose the wrong magnetic order, or give one to a crystal that really has none."], "caution": "Some of these results are doubtful; see the notes after them.", "values": {"refractive_index_at_long_wavelengths": 2.88, "electronic_permittivity": 8.28, "refractive_index_at_589_nm": 1.9, "refractive_index_at_589_nm_by_polarisation": {"across c": 1.95, "along c": 1.82}, "birefringence_at_long_wavelengths": 1.653, "birefringence_at_589_nm": 1.011, "abbe_number": null, "onset_of_direct_absorption_at_1_per_μm_eV": 0.43, "onset_above_band_gap_eV": 0.02, "onset_of_direct_absorption_at_10_per_μm_eV": 0.56, "direct_absorption_at_589_nm_per_μm": 2.8, "efficiency_of_an_ideal_solar_cell_0.5_μm_thick_by_direct_absorption_percent": 9.8}, "structure": {"cell": {"a": 7.477, "c": 9.236}, "sites": [["Rb", "1a", 0, 0, 0], ["Rb", "2d", "1/3", "2/3", 0.3405], ["Na", "1b", 0, 0, 0.5], ["Cr", "2d", "1/3", "2/3", 0.8357], ["Br", "3e", 0.5, 0, 0], ["Br", "6i", 0.1729, 0.8271, 0.6817]], "relaxed_in": "r²SCAN+U+rVV10 (U = 1 eV on Cr)", "starting_structure": "a calculated one from the Alexandria database"}, "ground_state": {"method": "r²SCAN+U+rVV10", "program": "dft", "energy_above_hull_meV_per_atom": 36, "magnetic_order": "ferromagnetic", "kind_of_order_is_decided_in_this_method": false}, "notes_on_the_results": {"notes": ["Every transition is moved up by 0.21 eV, which makes the least direct gap 0.41 eV, as in HSE06. That is also its band gap.", "The transition across r²SCAN+U+rVV10's least direct gap, at L, is weak: its Kane energy 2|p|²/m is 0.74 eV, as a mean over polarisations (0.81 across c and 0.60 along c). No transition at that point up to 3.0 eV higher has a mean Kane energy of 1 eV.", "Some polarisation reaches 1 per μm at 0.41 eV, and at 0.56 eV all of them do, a spread of 0.15 eV.", "Up to 7 eV, the mean ε₂, smoothed by 0.1 eV, has peaks of 9.7 at 0.6 eV, 2.4 at 1.3 eV, 1.4 at 2.4 eV and 3.1 at 5.2 eV.", "Light of 589 nm lies above the direct gap, so the index there is the real part of a complex one, which we haven't tested and which can change fast with the wavelength. The mean index rises by 0.0122 from 656 to 486 nm, for an Abbe number of 74.6, which doesn't count, since the crystal absorbs at or near those wavelengths.", "Sunlight (AM1.5G) offers 66.9 mA/cm² above the band gap of 0.41 eV, of which a film 500 nm thick on a mirror, with no reflection at its front, absorbs 65.8. With only the radiative loss of a perfect absorber with that gap, a film's efficiency would be 9.8%. That is as uncertain as the absorption near the edge.", "The shift exceeds the gap that it corrects, so the strength of the absorption near the edge is uncertain. Where that absorption is strong, the index is uncertain too, even at long wavelengths. In a magnet one shift for all transitions is crude, and those within an ion's own shell, which colour many such crystals, are missing. Its magnetic order, with its orbitals, has less symmetry than the given structure, and so adds to any difference between polarisations. Domains, or warmth, would average that part out.", "The order of its spins splits polarisations that the given structure makes alike, so the spread of the onsets is unsure, and the birefringence may owe something to that order.", "The remaining notes are on the crystal's structure and ground state.", "The magnetic order is undecided, since an order that lay near or below parallel spins in rougher runs has no final run on this structure.", "A distortion to a lower symmetry strains the crystal by up to 1.0% and shifts atoms by up to 0.04 Å, which is averaged out in the structure that is given."]}, "run_times": {"this_property": ["HSE06 single point with band energies, 3 runs (15 atoms, 18 k-points, spin-polarised): from 70 s (bands at 7 k-points) to 2.7 min (bands at 11 k-points) on 16 vCPUs (Intel Xeon), summing to 5.3 min.", "PBEsol+U single point, 2 runs (15 atoms, 8 k-points, spin-polarised): 14 to 15 s each on 4 vCPUs (Intel Xeon).", "PBEsol+U search for the lowest filling of the orbitals (15 atoms, 8 k-points, spin-polarised, light settings): 56 s on 4 vCPUs (Intel Xeon).", "r²SCAN+U+rVV10 single point with independent-particle optics (15 atoms, 100 k-points, 156 bands, k·p interpolation between the k-points, spin-polarised): 2.2 min on 16 vCPUs (Intel Xeon).", "r²SCAN+U+rVV10 single point with independent-particle optics (15 atoms, 100 k-points, 1 k-point for the optics, 30 empty bands, spin-polarised): 84 s on 16 vCPUs (Intel Xeon).", "Together these used 2.5 vCPU-hours."]}}